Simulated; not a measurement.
{"formula": "Cu2ZnGeSe4", "space_group": "I-42m", "property": "the band gap in LAK, TASK, mTASK or HLE17, semilocal stand-ins for a hybrid", "method": {"name": "a meta-GGA made for gaps, starting from the crystal as relaxed in r²SCAN", "program": "VASP 6.6.1", "settings": {"functional": "mTASK"}, "run_in": "mTASK", "in_general": "Each meta-GGA is self-consistent on the ground state's structure and magnetic order, without spin–orbit coupling. In our tests against measured gaps, mean errors for s–p semiconductors and wide-gap insulators were: TASK +0.1 and −0.5 eV, mTASK +0.4 and +0.5, LAK −0.2 and −2.4, HLE17 −0.3 and −1.7, and r²SCAN −0.6 and −2.5. All were low for oxides with empty d shells, and TASK averaged −0.7 in oxides and fluorides. VASP gives the levels, and our own scripts find the band edges. Any check in GPAW calls Libxc through a wrapper of our own for LAK and HLE17, and makes some of its PAW files afresh."}, "values": {"band_gap_in_mTASK_in_eV": 0.46, "excess_of_the_least_direct_gap_over_the_band_gap_in_mTASK_in_eV": 0}, "structure": {"cell": {"a": 5.58, "c": 11.187}, "sites": [["Cu", "4d", 0, 0.5, 0.25], ["Zn", "2a", 0, 0, 0], ["Ge", "2b", 0, 0, 0.5], ["Se", "8i", 0.2451, 0.2451, 0.3709]], "relaxed_in": "r²SCAN", "starting_structure": "a calculated one from the Materials Project"}, "notes_on_the_results": {"notes": ["Band gap in mTASK, by VASP, on the structure that r²SCAN gave: 0.46 eV, direct, at Γ.", "Band gap in r²SCAN itself, by our DFT code in the ground state: 0.09 eV, direct, at Γ."]}, "run_times": {"this_calculation": ["VASP, mTASK ground state and band-edge search (8 atoms, 147 k-points): 2.8 min on 16 vCPUs (Intel Xeon)."]}}